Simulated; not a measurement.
{"formula": "Zr3AuCN", "space_group": "P-3m1", "property": "relaxed structure and formation energy", "method": {"name": "r²SCAN", "program": "our DFT code", "known_error": "On alloys and other crystals with few anions or none in our tests, it missed measured formation enthalpies by 0.05 eV per atom and volumes by 1.5% on average. Its competing phases and elements may have used any of our builds. Put on one zero, their energies agreed within 0.13 meV per atom in nine of ten, but about one magnetic run in fifty ended in another state."}, "notes": ["A learned potential took the relaxation's first steps, and DFT finished it. No distortion of lower symmetry was looked for, except any that an order of spins or orbitals brings, so the crystal may be unstable against one.", "The values with spin–orbit coupling rest on a further run, with no atom moved. All the others leave it out. In our tests on six compounds, our DFT code and VASP differed by 0.01 eV per atom on average in the coupling's effect on the formation energy.", "The hull is built from a list of measured and predicted phases of these elements, in the same method. Most of those were relaxed by a learned potential and then loosely by DFT, which in a few left the potential's cell as it was.", "In our tests the cohesive energies of 22 transition metals missed by 0.4 eV per atom on average, and a compound carries its elements' errors in proportion.", "The states at the Fermi level are averaged over about 0.1 eV.", "A label such as Zr1 counts that element's sites, in the structure's order.", "The formation energy is relative to ω-Zr (lower in r²SCAN than its usual form), fcc Au, graphite and N₂ molecules.", "Our list of phases has no other structure of this formula, so none was compared."], "structure": {"cell": {"a": 3.322, "c": 19.294}, "sites": [["Zr", "1a", 0, 0, 0], ["Zr", "1b", 0, 0, 0.5], ["Zr", "2d", "1/3", "2/3", 0.1323], ["Zr", "2d", "1/3", "2/3", 0.3639], ["Au", "2c", 0, 0, 0.2455], ["C", "2d", "1/3", "2/3", 0.5733], ["N", "2d", "1/3", "2/3", 0.9313]], "relaxed_in": "r²SCAN", "before_relaxation": {"source": "a calculated one from the Open Quantum Materials Database", "space_group": "P-3m1", "cell": {"a": 3.33, "c": 19.4}, "sites": [["Zr", "1a", 0, 0, 0], ["Zr", "1b", 0, 0, 0.5], ["Zr", "2d", "1/3", "2/3", 0.132], ["Zr", "2d", "1/3", "2/3", 0.3645], ["Au", "2c", 0, 0, 0.2461], ["C", "2d", "1/3", "2/3", 0.573], ["N", "2d", "1/3", "2/3", 0.9304]]}}, "values": {"formation_energy_eV_per_atom": -1.145, "energy_above_hull_meV_per_atom": 89, "cohesive_energy_eV_per_atom": 6.63, "band_gap_eV": 0.0, "states_at_fermi_level_per_eV_per_atom": 0.35, "unenhanced_sommerfeld_coefficient_mJ_per_K2_per_mol_of_atoms": 0.83, "density_g_per_cm3": 8.94, "volume_Å3_per_atom": 15.37, "magnetic_order": "none", "formation_energy_with_spin_orbit_eV_per_atom": -1.156, "band_gap_with_spin_orbit_eV": 0.0, "states_at_fermi_level_with_spin_orbit_per_eV_per_atom": 0.32, "dimensions_of_bonding": 3, "is_polar": false, "nearest_neighbours_Å": {"Zr–C": 2.27, "Zr–N": 2.28, "Zr–Au": 2.91}, "neighbours": {"Zr1": "6 N at 2.33 Å and 12 Zr (6 at 3.19 and 6 at 3.32 Å) [ZrN₆ octahedron]", "Zr2": "6 C at 2.38 Å and 12 Zr (6 at 3.25 and 6 at 3.32 Å) [ZrC₆ octahedron]", "Zr3": "3 N at 2.28 Å, 3 Au at 2.91 Å and 9 Zr (3 at 3.19 and 6 at 3.32 Å)", "Zr4": "3 C at 2.27 Å, 3 Au at 2.98 Å and 9 Zr (3 at 3.25 and 6 at 3.32 Å)", "Au": "6 Zr (3 at 2.91 and 3 at 2.98 Å) and 6 Au at 3.32 Å [anticuboctahedron]", "C": "6 Zr (3 at 2.27 and 3 at 2.38 Å) [CZr₆ octahedron]", "N": "6 Zr (3 at 2.28 and 3 at 2.33 Å) [NZr₆ octahedron]"}, "lowest_mixture_of_other_formulas": [{"formula": "Zr6C3N2", "space_group": "C2/m", "share_of_atoms": 0.423, "formation_energy_eV_per_atom": -1.358, "structure_is_by_analogy": true}, {"formula": "Zr7Au10", "space_group": "Cmce", "share_of_atoms": 0.218, "formation_energy_eV_per_atom": -0.652, "structure_is_by_analogy": true}, {"formula": "Zr2CN", "space_group": "I4_1/amd", "share_of_atoms": 0.205, "formation_energy_eV_per_atom": -1.534, "structure_is_from": "our own calculations"}, {"formula": "Zr2AuN", "space_group": "Cmcm", "share_of_atoms": 0.154, "formation_energy_eV_per_atom": -1.321, "structure_is_from": "Alexandria"}], "energy_above_that_mixture_meV_per_atom": 89}, "notes_on_the_results": {"notes": ["Through its 0 to 6 C and 0 to 6 N, each Zr shares edges with 3 to 12 Zr, and corners with 6 to 9 Zr (Zr–N/C–Zr 94 to 178°). That count leaves out Au.", "No lower state came from starting with parallel or opposed spins."]}, "run_times": {"relaxation_and_ground_state": ["The learned potential PET-MAD, first guess at the structure, which DFT may not use (12 atoms): 8 s on 4 vCPUs (AMD EPYC).", "Our DFT code, r²SCAN single point, 11 runs (12 atoms): from 8 s (225 k-points, light settings) to 28 s (225 k-points, spin-polarised, light settings) on 4 vCPUs (Intel Xeon), summing to 3.6 min.", "Our DFT code, r²SCAN single point, 2 runs (24 atoms, spin-polarised, light settings): 36 s (144 k-points) and 36 s (108 k-points) on 16 vCPUs (Intel Xeon).", "Our DFT code, r²SCAN relaxation, 2 runs (12 atoms): 9 s (242 k-points, 5 steps) and 10 s (450 k-points, 4 steps) on 16 vCPUs (Intel Xeon).", "Our DFT code, r²SCAN single point with band energies (12 atoms, 288 k-points, bands at 172 k-points): 14 s on 16 vCPUs (Intel Xeon).", "Our DFT code, r²SCAN single point with density of states (12 atoms, 144 k-points, 1,152-point k-mesh for the density of states): 13 s on 16 vCPUs (Intel Xeon).", "Our DFT code, r²SCAN+SOC single point with density of states (12 atoms, 144 k-points, 1,152-point k-mesh for the density of states): 23 s on 16 vCPUs (Intel Xeon).", "Together these used 52 vCPU-minutes."]}}